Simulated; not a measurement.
{"formula": "Li6MgBr8", "space_group": "Fm-3m", "property": "lattice thermal conductivity", "of": {"temperature_K": 300}, "method": {"name": "the phonons' Boltzmann equation with three-phonon, four-phonon and isotope scattering, and wave-like tunnelling between branches, on forces from r²SCAN", "program": "The DFT code, phono3py 4.13 and FourPhonon 1.3, with our own scripts for the force constants", "known_error": "In our tests near 300 K, some in PBEsol, crystals that were too anharmonic for this method or had imaginary modes came out at 0.3 to 4 times the measured value."}, "notes": ["The crystal is taken as perfectly ordered, and any mixing of its elements on one kind of site, as in a solid solution, would usually lower the conductivity, and greatly if their masses differ widely.", "An element's sites are numbered in the order in which the structure lists them.", "Wavevectors q are in the reciprocal axes of the conventional cell.", "The remaining notes are on the crystal's structure and ground state.", "The gap of a halide in r²SCAN is typically 25 to 35% too narrow, by our tests."], "caution": "Some of these results are doubtful; see the notes after them.", "values": {"conductivity_W_per_m_K": null}, "structure": {"cell": {"a": 10.98}, "sites": [["Li", "24d", 0, 0.25, 0.25], ["Mg", "4a", 0, 0, 0], ["Br", "8c", 0.25, 0.25, 0.25], ["Br", "24e", 0.2433, 0, 0]], "relaxed_in": "r²SCAN", "starting_structure": "a calculated one from the Materials Project"}, "ground_state": {"method": "r²SCAN", "program": "dft", "energy_above_hull_meV_per_atom": 4, "magnetic_order": "none"}, "notes_on_the_results": {"notes": ["The conductivity isn't settled, since at 300 K the calculated widths of its phonons are on average 24.1% of their frequencies, counting none as over 100%, and we trust this perturbation theory only up to 8%. Without four-phonon scattering, whose calculated rates are unsure once they are so high, the mean width would be 10.8%. The fitted force constants give no imaginary phonon.", "The solution itself came to 0.88 W/(m K), as a mean over directions. That and the figures below may be far off, and count as no values. In our tests, crystals that were too anharmonic mostly came out at 0.4 to 0.9 times their measured conductivities, but CuI at 4 times. The force constants were fitted to the forces in 42 randomly displaced supercells, with Born charges found by perturbation theory with r²SCAN.", "The heat capacity is 1.79 MJ/(m³ K). In displacements as large as classical thermal motion's, the cubic forces are 24% of the harmonic ones. The strongest bonds set that figure, which says little of a loosely held atom. Over all the modes, most of which carry little heat, the phonons' widths are on average 24.1% of their frequencies, and would be 10.8% without four-phonon scattering. Four-phonon collisions make 17% of the scattering of those that carry the heat.", "Half of the heat is carried by phonons below 38 cm⁻¹, and nine tenths below 117, in a spectrum that reaches 354. Half is carried by free paths of over 8.4 nm, in modes that hold 0.97% of the heat capacity. Half is carried by phonons that are faster than 2.1 km/s, and half by those that live longer than 4.3 ps. These medians follow whichever modes still carry the heat, so more scattering can raise them.", "By frequency, in steps of 50 cm⁻¹ from zero, the shares of the heat are 69, 18, 4, 0, 2 and 2%, with 4% above 300. By branch, counted from the lowest at each wavevector, the first 6 carry 15, 33, 29, 1, 1 and 1%, and the other 39 together 21%.", "These are the 8 modes with the largest shares of the heat on this mesh of 729 wavevectors, each with its number of equivalent wavevectors, its frequency, speed and lifetime, and their joint share: branch 3 at q = (1/9, 1/9, 1/9), ×8, 22 cm⁻¹, 3.6 km/s, 19 ps, 10.5%; branch 2 at q = (2/9, 2/9, 0), ×12, 22 cm⁻¹, 2.2 km/s, 18 ps, 4.4%; branch 3 at q = (1/3, 1/9, 1/9), ×24, 38 cm⁻¹, 3.2 km/s, 4.6 ps, 4.1%; branch 2 at q = (4/9, 2/9, 0), ×24, 33 cm⁻¹, 2.1 km/s, 9.4 ps, 3.2%; branch 3 at q = (2/9, 2/9, 0), ×12, 34 cm⁻¹, 3.3 km/s, 6.2 ps, 3.2%; branch 2 at q = (2/9, 0, 0), ×6, 15 cm⁻¹, 2.2 km/s, 20 ps, 2.9%; branch 1 at q = (2/9, 0, 0), ×6, 15 cm⁻¹, 2.2 km/s, 20 ps, 2.9%; branch 2 at q = (1/3, 1/9, 1/9), ×24, 24 cm⁻¹, 2.0 km/s, 7.8 ps, 2.8%. The modes nearest Γ also stand for the longer waves that the mesh misses, so their shares, and those of the lowest frequencies, depend on the mesh. The four-phonon rates are sampled at random, so the lifetime and share of a mode that is scattered mostly that way can be far off.", "It would be 15% higher without four-phonon scattering, the same with one isotope of each element, and the same by relaxation times, which treat every collision as resisting the flow. Tunnelling between modes gives 32% of it, or 0.28 W/(m K), which is left out of the shares of the heat above. Our own correction for the longest sound waves, which phono3py's mesh samples poorly, gives 8% of the conductivity. In grains of 100 nm, whose walls scatter every phonon, it is 0.79 W/(m K), or 90% as much. That includes 0.28 W/(m K) of tunnelling, which was calculated again with the walls' scattering added to the modes' widths. Of the heat in those grains, tunnelling aside, half is carried below 42 cm⁻¹ and nine tenths below 163, and the lowest three branches carry 73%. Tunnelling isn't calculated again for the mean values without four-phonon scattering and with one isotope of each element, but is held at 0.28 W/(m K).", "By the fitted force constants, the lowest optical mode at Γ is 68 cm⁻¹, with 100% of its kinetic energy on Br (100% on Br2); and the lowest mode of the waves that double the cell, at L, is 41 cm⁻¹, moving the atoms mostly across the wavevector, with 93% of its kinetic energy on Br (74% on Br2 and 19% on Br1). A mode can be low because its atoms are heavy, so these shares needn't show which atom is held most loosely.", "At 300 K its phonons are strongly damped. Heat then also shifts their frequencies, which is left out, and can change the value by a third or more.", "A separate calculation of its harmonic spectrum, by frozen waves, found no imaginary mode at its own wavevectors."]}, "run_times": {"this_property": ["Drawing of randomly displaced supercells: 1 s on 4 vCPUs (Intel Xeon).", "r²SCAN single point, 26 runs: from 5 s (75 atoms, 2 k-points) to 18 s (45 atoms, 9 k-points) on 16 vCPUs, summing to 3.4 min.", "r²SCAN single point, 20 runs: from 7 s (60 atoms, 2 k-points) to 22 s (45 atoms, 4 k-points) on 4 vCPUs, summing to 4.2 min.", "r²SCAN DFPT permittivity and Born charges with their ground state (15 atoms, 3×3×3 k-mesh, further k-points of its own for the field's response): 15 s on 4 vCPUs (Intel Xeon 6975P-C).", "phono3py and FourPhonon, phonon Boltzmann transport with three-phonon scattering and randomly sampled four-phonon processes, after a fit of force constants to given forces (15 atoms, 729 three-phonon q-points): 2.2 min on 16 vCPUs (AMD EPYC).", "Together these used 1.8 vCPU-hours."]}}